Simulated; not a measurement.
{"formula": "K3Nb3Si2O13", "space_group": "P-62c", "property": "dielectric response", "method": {"name": "r²SCAN perturbation theory, at 0 K", "program": "dft"}, "notes": ["The indices and the reflectance, at normal incidence, hold well below the gap and above the vibrations, and the polarisability is by Clausius and Mossotti's relation. A single permittivity is a mean over directions, and the single index and the reflectance follow from the mean electronic permittivity. The principal indices are listed lowest first, and the birefringence is their spread.", "Tensors have x along a and y in the plane of a and b, and a Born tensor is that of the atom at its site's listed position, with a row for each direction of the field. An element's sites are numbered in the structure's order.", "The listed frequencies are harmonic, at Γ and transverse, with each degenerate set given once, and a negative one is imaginary. Stability away from Γ wasn't calculated.", "The remaining notes are on the crystal's structure and ground state.", "A real form can lie above another if it is made at high pressure or temperature. DFT can also misrank two forms, as r²SCAN puts rutile above anatase, and hcp Co above bcc.", "The gap in r²SCAN is typically 20 to 30% too narrow, by our tests."], "values": {"static_permittivity": null, "electronic_permittivity": 4.13, "ionic_permittivity": null, "refractive_index": 2.03, "principal_refractive_indices": [1.966, 1.966, 2.162], "birefringence": 0.197, "reflectance_below_the_gap": 0.116, "electronic_polarisability_Å3_per_formula_unit": 34.4, "static_permittivity_tensor": null, "electronic_permittivity_tensor": [[3.86, 0, 0], [0, 3.86, 0], [0, 0, 4.68]], "born_charges_e": [{"site": "K", "mean": 1.23, "tensor": [[1.54, -0.01, 0], [0, 1.0, 0], [0, 0, 1.15]]}, {"site": "Nb", "mean": 7.91, "tensor": [[7.58, 0, 0], [0, 6.22, 0.22], [0, -0.54, 9.93]]}, {"site": "Si", "mean": 4.1, "tensor": [[4.56, 0.59, 0], [-0.59, 4.56, 0], [0, 0, 3.16]]}, {"site": "O1", "mean": -2.15, "tensor": [[-1.59, -0.16, 0], [0.16, -1.59, 0], [0, 0, -3.27]]}, {"site": "O2", "mean": -2.67, "tensor": [[-1.43, 0, 0], [0, -5.14, -0.02], [0, 0.15, -1.44]]}, {"site": "O3", "mean": -3.35, "tensor": [[-1.15, 0.06, 0], [0.05, -1.26, 0], [0, 0, -7.66]]}, {"site": "O4", "mean": -2.57, "tensor": [[-4.39, 0.63, 0.16], [1.19, -1.81, -0.04], [0.33, -0.04, -1.5]]}], "infrared_active_frequencies_cm-1": [-207, 58, 96, 108, 112, 118, 126, 131, 137, 148, 166, 192, 227, 237, 249, 268, 298, 313, 342, 361, 396, 418, 427, 432, 500, 523, 529, 560, 718, 927, 945, 1051, 1125], "permittivity_that_each_adds": null, "other_optical_frequencies_cm-1": [-166, 84, 95, 107, 110, 121, 121, 125, 136, 138, 144, 175, 178, 180, 194, 195, 207, 219, 222, 263, 273, 278, 294, 303, 309, 310, 373, 374, 399, 405, 406, 418, 429, 440, 486, 503, 517, 524, 557, 692, 698, 799, 799, 938, 981, 1002, 1021, 1031, 1131], "highest_polar_longitudinal_frequency_cm-1": 1151}, "structure": {"cell": {"a": 9.117, "c": 7.828}, "sites": [["K", "6h", 0.4143, 0.0284, 0.25], ["Nb", "6g", 0.7622, 0, 0], ["Si", "4f", "1/3", "2/3", 0.0427], ["O", "2c", "1/3", "2/3", 0.25], ["O", "6g", 0.1758, 0, 0], ["O", "6h", 0.0148, 0.7544, 0.25], ["O", "12i", 0.1809, 0.6937, 0.5221]], "relaxed_in": "r²SCAN", "starting_structure": "a measured one from the Crystallography Open Database"}, "ground_state": {"method": "r²SCAN", "program": "dft", "energy_above_hull_meV_per_atom": 7, "magnetic_order": "none"}, "notes_on_the_results": {"notes": ["The static permittivity is too unsure to count as a result. A vibration at Γ is imaginary, at 207i cm⁻¹, so in r²SCAN the crystal would distort, unless zero-point motion or heat holds it. The ions' response holds only at a minimum. Moving the atoms along the vibration at 207i cm⁻¹ would lower the space group to P31c. From the electrons and the real vibrations alone, the static permittivity would be 26.8 in the plane of a and b and 14.7 along c, with a mean of 22.8. That leaves out a polar vibration that came out imaginary or at zero, so a real crystal's value may be far higher for a field along that vibration's dipole.", "The lowest optical vibration's kinetic energy is 48% Nb and 47% O, and the highest one's 86% O and 14% Si.", "By site, the lowest vibration's kinetic energy is 48% Nb, 22% O3, 12% O4 and 11% O2.", "The remaining notes are on the crystal's structure and ground state.", "The crystal lies 7 meV per atom above another structure of this formula, one built by analogy with a form of K₃U₃Si₂O₁₃, in space group P31c."], "on_the_method": {"known_error": "In our tests against measurements, in r²SCAN, electronic permittivities under 5, in transition metals' compounds, were typically 10% off (4 crystals)."}}, "run_times": {"this_property": ["r²SCAN DFPT Γ-point phonons, permittivity and Born charges with their ground state (42 atoms, 36 k-points, further k-points of its own for the field's response): 6.0 min on 16 vCPUs (Intel Xeon)."]}}